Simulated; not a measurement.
{"what": "The passage of one H atom through monolayer h-BN with a six-atom hole (one ring) whose 6 rim atoms each carry one H.", "series": ["Non-metal atoms through monolayer h-BN with a six-atom hole (one ring) whose 6 rim atoms each carry one H (the atom changes)", "H atoms through openings in monolayer h-BN (the opening changes)", "H atoms through sheets with a six-atom hole (one ring) whose 6 rim atoms each carry one H (the sheet changes)"], "method": "Plane-wave PAW DFT in VASP 6.6.1, with Gaussian smearing of 0.01 eV, and a correction of the energy for the cell's dipole. Structures, and every value that names no other method, are from r²SCAN+rVV10 on Γ alone, at its own lattice constant. Structures, paths and vibrations are on quicker settings (450 eV, coarser grids and softer datasets), and the values under energies are single points at 500 eV. At each minimum and top the next lower total moment was tried too. So was the next higher, if the free guest and the empty sheet have that much, if moments were opposed, or if the gap for turning a spin was under 1.2 eV. Where a low-lying state had two or more unpaired electrons on separate atoms, one start with those opposed was tried as well. The values of HSE06+D3(BJ), rev-vdW-DF2, RPBE+D3(0) are single points at those structures, from r²SCAN+rVV10's lowest spin state and any of another total within 0.4 eV, and not their own minima or saddles. D3 is added by the library dftd3, with no three-body term. The periodic cell is neutral, with one guest, and the sheet free-standing, with no substrate or field. Spin is collinear, with no spin–orbit coupling. Energies are static, with no zero-point or thermal terms, except where they say so.", "search": "The learned potential PET-MAD-S 1.6 proposed the structures: it dropped the atom on up to ten spots of each face (or of one, where they're alike) and put it at 16 random places in the sheet, all within 3.5 Å of the defect's middle, and relaxed 2 ways through, of which 2 had their minima relaxed in DFT. The minima and tops given here were then relaxed in r²SCAN+rVV10, with every atom free and the cell fixed, by our own optimiser. A hop's images were roughly relaxed across it, each with a spring to its proposed place, and its saddle was then converged with no spring. A saddle's order was tested only in the guest's own vibrations. The atom was also dropped into the widest channel in r²SCAN+rVV10 itself, and straight over the potential's best landing if that lay within the sheet and no other drop had reached it. The potential disfavours an unbonded atom, so DFT also tried it in the widest straight channel, which promised no lower way. The path is the lowest over all those hops, which may be joined through copies by symmetry. Hops that looked far lower than the highest weren't climbed. No path was tried on which the atom stays behind in place of one of the sheet's, or carries one away, so a lower route may exist.", "lab_check": "This kind missed its only measured barrier: r²SCAN+rVV10 gives 4.2 eV for H through flat graphene, four times the 1.0 eV that one lab infers for it (Sun et al., arXiv:1912.09220), perhaps of another process. H's binding to graphene is within 3% of a value inferred from its lifetime on graphite, and Si's bond in graphene's vacancy within 4% of its imaged length. Six of seven observed sites or moments are right. The exception is H on h-BN, which is seen on B in a thin film, and here rests unbonded. Nothing is checked for the chalcogenides, or for a barrier at a defect.", "known_errors": "The search can miss a lower path or minimum. Two random cases that were searched again, harder and from another seed, gave the same within 1 meV, which is too few to say how often. The cell's size is still untested for atoms. The other functionals are at the main one's lattice constant, so part of their spread is strain. In graphene and h-BN, RPBE gains about 0.8 eV for each Å by which the sheet's bonds lengthen in all, which can be most of a low barrier, and rev-vdW-DF2 a third of that. ", "definitions": "A minimum counts if the guest has pulled none of the sheet's atoms from its place and lies within 4.3 Å of the defect's axis, or else only where no other was found. A landing is the lowest such one that an atom dropped from that side relaxed into, which can lie within the sheet, or any lower one on the paths at over 0.5 Å from the middle on that side, if the way from there has the same top. A barrier is the path's top over that landing, so it leaves out the energy to get away again afterwards. The binding energy is the free atom's and the empty sheet's, less that of the deepest minimum that counts, which needn't lie on the path. A height is over the sheet's middle plane, as that lies about the atom. ", "doubts": ["Some of these results are doubtful; see the notes after them."], "empty_sheet": {"cell": "B33N33H6", "lattice_constant_A": 2.498, "faces_are_alike": true, "widest_straight_channel_radius_to_the_nuclei_A": 1.72, "buckling_A": 0.01, "cell_moment_muB": 0, "gap_between_the_cells_levels_at_Γ_eV": {"r²SCAN+rVV10": 4.93, "HSE06+D3(BJ)": 5.62}, "about": "It was relaxed from the lowest form that an earlier search, in our DFT code, had found from starts near the plain cut. One whose atoms have hopped to other sites could be lower.", "largest_move_as_the_opening_relaxed_A": 0.17}, "free_atom_moment_muB": {"r²SCAN+rVV10": 1.0, "HSE06+D3(BJ)": 1.0, "rev-vdW-DF2": 1.0, "RPBE+D3(0)": 1.0}, "outcome": "The guest is one of the sheet's own elements, so it can fill an empty site, or change places with one of the sheet's atoms. Only its own passage was searched, and such an exchange may be far easier, so no rate is given. On this very path the guest pushes a like atom out of the lower face, and the highest point that was calculated before that lies only 0.0 eV over the landing, in r²SCAN+rVV10 on the quicker settings. So the element probably gets through far more easily than the barrier suggests, which is only that for the same atom to come out.", "energies": {"barrier_from_above_eV": {"r²SCAN+rVV10": 0.53, "HSE06+D3(BJ)": 0.48, "rev-vdW-DF2": 0.7, "RPBE+D3(0)": 0.67}, "binding_energy_eV": {"r²SCAN+rVV10": 0.49, "HSE06+D3(BJ)": 0.29, "rev-vdW-DF2": 0.65, "RPBE+D3(0)": 0.54}, "top_over_the_free_atom_eV": {"r²SCAN+rVV10": 0.05, "HSE06+D3(BJ)": 0.19, "rev-vdW-DF2": 0.06, "RPBE+D3(0)": 0.13}, "deepest_minimum_over_half_a_molecule_of_H₂_eV": {"r²SCAN+rVV10": 1.84, "HSE06+D3(BJ)": 1.97, "rev-vdW-DF2": 1.78, "RPBE+D3(0)": 1.74}, "top_over_half_a_molecule_of_H₂_eV": {"r²SCAN+rVV10": 2.38, "HSE06+D3(BJ)": 2.45, "rev-vdW-DF2": 2.48, "RPBE+D3(0)": 2.41}, "deepest_minimum_over_an_adatom_on_the_perfect_sheet_eV": {"r²SCAN+rVV10": -0.41, "HSE06+D3(BJ)": -0.26, "rev-vdW-DF2": -0.57, "RPBE+D3(0)": -0.49}, "top_over_an_adatom_on_the_perfect_sheet_eV": {"r²SCAN+rVV10": 0.12, "HSE06+D3(BJ)": 0.22, "rev-vdW-DF2": 0.13, "RPBE+D3(0)": 0.18}}, "agreement": {"barrier_from_above": "The 4 functionals span 0.22 eV (42% of r²SCAN+rVV10's value), and agree on the sign.", "binding_energy": "The 4 functionals span 0.36 eV (73% of r²SCAN+rVV10's value), and agree on the sign.", "top_over_the_free_atom": "The 4 functionals span 0.14 eV (280% of r²SCAN+rVV10's value), and agree on the sign."}, "the_guest's_vibrations_per_cm": {"about": "Harmonic, and negative where imaginary. The sheet is held still, so the top's lowest, which is taken as the one along the path, can be real. Those under about 100, or 200 for H, are within the noise.", "at_the_landing_from_above": [635, 911, 1949], "at_the_top": [-282, 354, 414]}, "what_zero_point_energy_would_add_to_the_barrier_eV": -0.17, "landing_from_above": {"height_A": 0.86, "nearest_neighbours_A": {"B": [1.27]}, "moment_in_the_guest's_paw_sphere_muB": 0.14, "guest_bader_charge_e": -0.39, "largest_move_of_a_sheet_atom_A": 0.97, "cell_moment_muB": {"r²SCAN+rVV10": 1.0, "HSE06+D3(BJ)": 1.0, "rev-vdW-DF2": 1.0, "RPBE+D3(0)": 1.0}, "gap_between_the_cells_levels_at_Γ_eV": {"r²SCAN+rVV10": 1.08, "HSE06+D3(BJ)": 1.84}}, "top_of_the_path": {"height_A": 0.03, "nearest_neighbours_A": {"H": [1.7, 1.79, 1.8, 1.94, 1.95]}, "moment_in_the_guest's_paw_sphere_muB": 0.35, "guest_bader_charge_e": -0.03, "largest_move_of_a_sheet_atom_A": 0.4, "cell_moment_muB": {"r²SCAN+rVV10": 1.0, "HSE06+D3(BJ)": 1.0, "rev-vdW-DF2": 1.0, "RPBE+D3(0)": 1.0}, "gap_between_the_cells_levels_at_Γ_eV": {"r²SCAN+rVV10": 3.1, "HSE06+D3(BJ)": 3.79}, "energy_of_deforming_the_sheet_alone_eV": 0.02}, "held_in_the_widest_channel": {"about": "In r²SCAN+rVV10 on the quicker settings, with the atom held at the height at which that is narrowest, and all else roughly relaxed on a spring. It needn't be a minimum or a saddle.", "over_the_free_atom_eV": 0.05}, "path": {"about": "From above to below, in r²SCAN+rVV10 on the quicker settings. Energies count from the landing from above, and the images' include the smearing's entropy. Images are only roughly relaxed, on springs, and can lie a few per cent over a saddle. Of two humps in a hop that mirror each other only one was climbed.", "steps": [{"minimum_eV": 0.0, "height_A": 0.86, "nearest_neighbours_A": {"B": [1.27]}}, {"hop": "climbed", "top_eV": 0.54, "images_height_A": [0.86, 0.89, 0.96, 1.34, 1.6, 1.84, 1.89, 1.7, 1.54, 1.3, 1.04, 0.76, 0.47, 0.18, 0.03, -0.38, -0.69, -0.94, -1.19, -1.4, -1.61, -1.64, -1.55, -1.52, -1.44, -1.35, -1.18, -0.84, -0.68, -0.86], "images_eV": [0.0, 0.02, 0.07, 0.4, 0.42, 0.41, 0.41, 0.41, 0.42, 0.43, 0.45, 0.48, 0.51, 0.53, 0.54, 0.52, 0.48, 0.46, 0.44, 0.42, 0.41, 0.41, 0.41, 0.42, 0.43, 0.44, 0.42, 0.23, 0.03, 0.0], "images_cell_moment_muB": [1.0, 1.0, 1.0, 1.0, 1.0, 1.0, 1.0, 1.0, 1.0, 1.0, 1.0, 1.0, 1.0, 1.0, 1.0, 1.0, 1.0, 1.0, 1.0, 1.0, 1.0, 1.0, 1.0, 1.0, 1.0, 1.0, 1.0, 1.0, 1.0, 1.0]}, {"minimum_eV": 0.0, "height_A": -0.86, "nearest_neighbours_A": {"B": [1.27]}}], "crosses_this_far_from_the_axis_A": 0.0}, "structures": {"about": "Cartesian positions in Å, from r²SCAN+rVV10, of the guest and then of 24 of the sheet's atoms about its way.", "cell": [[14.99, 0.0, 0.0], [-7.495, 12.982, 0.0], [0.0, 0.0, 14.0]], "empty": ["B -1.25 3.61 0.00", "N 0.00 2.95 0.00", "B 2.50 -2.89 0.00", "N 2.55 -1.47 0.00", "B 2.53 1.46 0.01", "N 3.75 0.73 0.00", "B 1.25 3.61 0.00", "N 2.51 2.88 0.00", "B 3.75 -0.72 0.00", "N -3.75 0.73 0.00", "B -2.50 -2.89 0.00", "N -1.24 -3.61 0.00", "B -3.75 -0.72 0.00", "N -2.55 -1.47 -0.01", "B -2.53 1.46 0.00", "N -2.51 2.88 0.00", "B 0.00 -2.92 0.00", "N 1.24 -3.61 0.00", "H 0.00 -1.72 0.00", "H -1.68 -0.97 -0.01", "H -1.49 0.86 0.00", "H 0.00 1.94 0.00", "H 1.49 0.86 0.01", "H 1.68 -0.97 0.01"], "landing_from_above": ["H 0.00 -1.94 0.81", "B -1.25 3.61 0.05", "N 0.00 2.95 0.07", "B 2.51 -2.89 -0.03", "N 2.55 -1.47 -0.04", "B 2.53 1.46 0.03", "N 3.75 0.73 0.02", "B 1.25 3.61 0.05", "N 2.51 2.89 0.05", "B 3.75 -0.72 0.00", "N -3.75 0.73 0.01", "B -2.51 -2.89 -0.04", "N -1.26 -3.61 -0.05", "B -3.75 -0.72 -0.01", "N -2.55 -1.47 -0.05", "B -2.53 1.46 0.02", "N -2.51 2.89 0.04", "B 0.00 -2.86 -0.06", "N 1.26 -3.61 -0.05", "H 0.00 -1.95 -0.94", "H -1.68 -0.97 -0.06", "H -1.49 0.86 0.02", "H 0.00 1.94 0.07", "H 1.49 0.86 0.03", "H 1.68 -0.97 -0.05"], "top_of_the_path": ["H 0.00 -0.02 0.04", "B -1.25 3.61 -0.06", "N 0.00 2.94 0.01", "B 2.51 -2.89 0.13", "N 2.55 -1.47 0.23", "B 2.54 1.47 0.26", "N 3.76 0.73 0.20", "B 1.25 3.61 0.07", "N 2.51 2.89 0.14", "B 3.76 -0.72 0.19", "N -3.76 0.73 -0.20", "B -2.50 -2.89 -0.11", "N -1.25 -3.61 -0.05", "B -3.76 -0.72 -0.18", "N -2.55 -1.47 -0.20", "B -2.54 1.47 -0.24", "N -2.51 2.89 -0.13", "B 0.00 -2.93 0.02", "N 1.25 -3.62 0.07", "H 0.00 -1.73 0.02", "H -1.68 -0.97 -0.23", "H -1.50 0.88 -0.36", "H 0.00 1.93 0.02", "H 1.51 0.88 0.40", "H 1.68 -0.97 0.26"]}, "notes_on_the_results": {"doubts": ["Another proposed path gave no reliable top, and could be lower."]}, "run_times": ["r²SCAN+rVV10 relaxations of the perfect sheet's unit in VASP, at eight lattice constants (2 atoms): 412 s on 8 vCPUs (AMD EPYC).", "r²SCAN+rVV10 relaxation in VASP, with any trials of other spin states, 7 runs (72 to 73 atoms): 176 to 6,650 s each on 16 vCPUs (AMD EPYC, Intel Xeon).", "a search for resting places and paths, by the learned potential PET-MAD-S 1.6 (73 atoms): 384 s on 8 vCPUs (AMD EPYC).", "r²SCAN+rVV10 relaxation of one image across its path, in VASP, 100 runs (73 atoms): 347 to 3,736 s each on 16 vCPUs (AMD EPYC, Intel Xeon).", "r²SCAN+rVV10 search for a saddle in VASP, which didn't settle, 4 runs (73 atoms): 2,515 to 4,646 s each on 16 vCPUs (AMD EPYC, Intel Xeon).", "r²SCAN+rVV10 search for a saddle in VASP, with the guest's vibrations and any trials of other spin states there, 6 runs (73 atoms): 2,618 to 5,383 s each on 16 vCPUs (AMD EPYC, Intel Xeon).", "single points in VASP, with any trials of other spin states, by r²SCAN+rVV10, rev-vdW-DF2, RPBE+D3(0), 3 runs (72 to 73 atoms): 350 to 1,560 s each on 16 vCPUs (AMD EPYC, Intel Xeon).", "single points in VASP, with any trials of other spin states, by r²SCAN+rVV10, HSE06+D3(BJ), 3 runs (72 to 73 atoms): 269 to 578 s each on 32 vCPUs (AMD EPYC, Intel Xeon).", "single points in VASP, with any trials of other spin states, by r²SCAN+rVV10 (72 atoms): 293 s on 16 vCPUs (AMD EPYC).", "the guest's vibrations by finite differences, in r²SCAN+rVV10, in VASP (73 atoms): 849 s on 16 vCPUs (AMD EPYC).", "single points in VASP, with any trials of other spin states, by r²SCAN+rVV10, rev-vdW-DF2, RPBE+D3(0), 2 runs (1 to 2 atoms): 171 to 366 s each on 8 vCPUs (AMD EPYC).", "single points in VASP, with any trials of other spin states, by r²SCAN+rVV10, HSE06+D3(BJ), 2 runs (1 to 2 atoms): 130 to 234 s each on 8 vCPUs (AMD EPYC).", "single points in VASP, with any trials of other spin states, by r²SCAN+rVV10 (1 atoms): 94 s on 8 vCPUs (AMD EPYC).", "r²SCAN+rVV10 relaxation in VASP, with any trials of other spin states (2 atoms): 126 s on 8 vCPUs (AMD EPYC)."]}